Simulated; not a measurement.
{"fragment": "Rh(CH2CHCH2)(CO)", "formula": "RhC4H5O", "face": "RhAl(110)", "about": "Part of a network of reactions for the thermal atomic layer deposition of RhAl on itself. The slab was cut from the crystal at rev-vdW-DF2's lattice (a = 2.990 Å), and is 6.4 Å thick, with its lowest 50% of atoms held and Al and Rh outermost. In rev-vdW-DF2 it had the lowest surface energy of 8 endings of 5 low-index faces that aren't polar, each in its smallest cell, at chemical potentials midway between those of the film's equilibria with its two neighbouring solids. In rev-vdW-DF2's tests of this slab with Cl, CO and an adatom, a finer k-mesh than the energies' moved an energy of adsorption by up to 0.04 eV (2.3%), a wider cell (where the site was the same) by 0.009 eV (0.5%), and more held layers by 0.06 eV (3.7%), where the percentages are of those energies' mean size.", "method": "Plane-wave PAW DFT. rev-vdW-DF2 made the structures and vibrations, from starts that learned potentials proposed, and r²SCAN+rVV10, optB88-vdW and RPBE are single points on those structures. optB88-vdW is close kin to rev-vdW-DF2, so their agreement shows little, and RPBE has no dispersion, so it binds large fragments too weakly. A star marks what is adsorbed. Each fragment is alone in its cell on a clean face, where a film that grows is crowded and rough. Energies are electronic, with no zero-point energy unless they say so. The slab is Al32Rh32, with its lowest 32 atoms held, in a cell of 1.01 nm² by 25 Å, with a dipole correction. Its k-mesh is 2×2 shifted for structures and 3×3 for energies, which are extrapolated from a Gaussian smearing of 0.2 eV. Each energy had a search for lower electronic states. rev-vdW-DF2's also tested for a magnet, and the other methods have spin only where it found one. Free molecules and solids were relaxed in rev-vdW-DF2 too, in cells and meshes of their own, and each method has one cutoff for them and the slab. Atoms count as bonded within 1.22 times the sum of their covalent radii plus 0.1 Å, and hollows of different stacking aren't told apart. Wavenumbers are with the slab held still, so by the reduced mass the stretch of a bond to one of its atoms is too low, by up to about half where that atom is much the lighter.", "search": "The learned potential PET-MAD relaxed 112 starts, which were made by docking it at random sites. It then tried 96 changes to the lowest. Another learned potential relaxed 144 more starts. DFT relaxed 5 of the proposed structures.", "known_errors": ["Against 9 binding energies of H, O and small molecules on Ru, Rh and Ir, derived from measurements, the mean absolute error was 0.33 eV (29% of the mean size) in rev-vdW-DF2, 0.49 (43%) in r²SCAN+rVV10, 0.33 (29%) in optB88-vdW and 0.29 (25%) in RPBE. In rev-vdW-DF2, all of them were too strong. RPBE's error is mostly that of NH₃ and two alkanes, which it binds too weakly or not at all. In rev-vdW-DF2, 7 differences between them of over 0.2 eV (0.61 on average) were 25% off, and 100% had the right sign. So rev-vdW-DF2 missed our pass mark (0.2 eV and 25%, with differences under 50% off and 85% right in sign). Trends between faces are barely tested. No measured case had a halogen, a precursor or a large ligand, or was on Mo or a compound.", "In all 26 whole reactions that were checked against tabulated enthalpies (of metal halides, carbonyls and RuO₄), all four methods put the way from the gaseous precursor to the film too far uphill, by a mean 1.6 to 1.9 eV a molecule (47% to 57% of the mean size). Their spread doesn't show this error, and how it's shared among the steps is unknown.", "A random 75 early fragments were searched again, about three times as hard and from another seed. In rev-vdW-DF2 that found a state over 0.1 eV lower (3% of a mean formation energy) in 6 of them, by at most 0.8 eV. The larger ones among them had had about 50 to 65 starts on PET-MAD, where later ones have 112."], "first_starts_that_became_something_else_on_PET-MAD": {"Rh(CH2CHCH2)* + CO*": 1}, "formation_energy_eV": {"reaction": "Rh(solid) + 4 CH4(g) + H2O(g) → Rh(CH2CHCH2)(CO)* + 6.5 H2(g)", "rev-vdW-DF2": 3.44, "r²SCAN+rVV10": 3.82, "optB88-vdW": 3.31, "RPBE": 4.54, "range": "1.23 eV, 33% of their mean size (0.51 eV without RPBE)", "signs": "agree"}, "in_rev-vdW-DF2": {"bonded": "Rh to 2 Al and 2 Rh; C to 1 Rh", "bonds_to_the_slab_Å": {"Rh1–Al(s)": [2.4, 2.52], "Rh1–Rh(s)": [2.74, 3.0], "C10–Rh(s)": [2.03]}, "own_bonds_Å": {"Rh1–C2": 2.21, "Rh1–C5": 2.16, "C2–C5": 1.42, "Rh1–C7": 2.2, "C5–C7": 1.41, "Rh1–C10": 2.02, "C10–O11": 1.18}, "bader_charge_e": -0.8, "bader_charges_e": {"Rh1": -0.47, "C2": -0.13, "C5": -0.05, "C7": -0.09, "C10": 0.81, "O11": -1.12}, "work_function_eV": {"clean": 5.05, "with_it": 4.6}, "d_band_centre_of_the_bonded_atoms_when_clean_eV": -1.61, "largest_move_of_a_slab_atom_Å": 0.14, "wavenumbers_cm-1": "42 46 74 86 117 131 161 227 318 354 387 388 424 439 496 705 734 877 903 913 959 1004 1192 1211 1376 1452 1484 1806 3022 3037 3058 3103 3131", "poses_and_their_eV_above_it_on_the_structures_mesh": [["Rh to 2 Al and 2 Rh; C to 1 Rh", 0.0], ["Rh to 2 Al and 2 Rh; C to 1 Rh (×4)", 0.06], ["Rh to 2 Al and 2 Rh; C to 1 Rh (×2)", 0.24]], "structure_Å": "Rh1 0.00 0.00 1.82; C2 1.71 -0.83 2.95; H3 2.46 -1.49 2.50; H4 2.11 0.09 3.38; C5 0.49 -1.38 3.41; H6 0.25 -2.42 3.19; C7 -0.50 -0.51 3.90; H8 -1.50 -0.88 4.11; H9 -0.21 0.41 4.42; C10 -1.54 1.29 1.98; O11 -2.11 1.85 2.85; Al(s) 1.13 1.29 -0.03; Al(s) -0.72 -1.32 -0.05; Rh(s) -1.56 1.26 -0.05; Rh(s) 1.92 -1.20 -0.15"}, "run_times": ["a search for a fragment's poses with the learned potential PET-MAD (75 atoms): 526 s on 16 vCPUs (Intel Xeon).", "relaxations with a learned potential, and not DFT (75 atoms): 32 s on one shared H100.", "rev-vdW-DF2 relaxation of a slab, 6 runs (64 to 75 atoms): 21 to 357 s each on 16 vCPUs (AMD EPYC, Intel Xeon).", "rev-vdW-DF2 single point on a slab, with a search for lower electronic states, 4 runs (64 to 75 atoms): 12 to 517 s each on 16 vCPUs (AMD EPYC, Intel Xeon).", "r²SCAN+rVV10 single point on a slab, with a search for lower electronic states, 2 runs (64 to 75 atoms): 72 to 81 s each on 16 vCPUs (AMD EPYC).", "optB88-vdW single point on a slab, with a search for lower electronic states, 2 runs (64 to 75 atoms): 21 to 44 s each on 16 vCPUs (AMD EPYC).", "RPBE single point on a slab, with a search for lower electronic states, 2 runs (64 to 75 atoms): 18 to 23 s each on 16 vCPUs (AMD EPYC).", "rev-vdW-DF2 force constants of an adsorbate by finite differences in the DFT code, 2 runs (75 atoms): 316 to 805 s each on 16 vCPUs (AMD EPYC, Intel Xeon)."]}